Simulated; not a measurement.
{"formula": "Na2Ti(OH)6", "space_group": "R-3", "property": "Bader charges", "method": {"name": "r²SCAN+rVV10, with Bader's analysis of the density", "program": "our DFT code", "known_error": "In our tests on over 100 crystals, our DFT code's and VASP's mean charges of an element differed by 0.01 e in the median, and by about 0.3 e at most, in perchlorates, where our DFT code's match a calculation with all the electrons."}, "notes": ["A Bader charge is not an oxidation state: in a salt it's usually smaller, and in an alloy it also counts how the atoms share the space.", "Our own script averages the atoms' charges, and gives any maximum of the density on a bond between two like atoms of a non-metal or metalloid to those atoms.", "The remaining notes are on the crystal's structure and ground state.", "In a wide-gap oxide of Ti, V, Nb, Ta, Mo or W, the gap in r²SCAN+rVV10 is typically 0 to 15% below the measured edge of absorption, by our tests."], "values": {"mean_charges_e": {"Na": 0.88, "Ti": 2.41, "O": -1.27, "H": 0.58}, "mean_basin_volumes_Å3": {"Na": 7.9, "Ti": 6.8, "O": 15.8, "H": 2.3}}, "structure": {"cell": {"a": 5.744, "c": 13.805}, "sites": [["Na", "6c", 0, 0, 0.3311], ["Ti", "3a", 0, 0, 0], ["O", "18f", -0.004, 0.2812, 0.9192], ["H", "18f", 0.0495, 0.772, 0.1476]], "relaxed_in": "r²SCAN+rVV10", "starting_structure": "a calculated one from the Open Quantum Materials Database"}, "ground_state": {"method": "r²SCAN+rVV10", "program": "our DFT code", "energy_above_hull_meV_per_atom": 21, "magnetic_order": "none"}, "run_times": {"this_property": ["Our DFT code, r²SCAN+rVV10 single point with Bader charges (15 atoms, 7×7×7 k-mesh): 7 s on 16 vCPUs (Intel Xeon)."]}}